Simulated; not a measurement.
{"reaction": "SnF4(OH2) → SnF4 + H2O", "what": "Loss of OH2 from aquatetrafluorotin as a neutral molecule, in the gas", "ligands": {"OH2": "aqua"}, "about": "Each species is calculated as one uncharged molecule in vacuum, in its lowest form found, whatever its form in a real solid, liquid or vapour. Molecules are chosen to fill series, and some have never been made.", "series": ["Loss of OH2 from MF4(OH2) as a neutral molecule, in the gas", "Loss of L from SnF4L as a neutral molecule, in the gas"], "method": {"program": "The DFT code, in Gaussian basis sets, with all electrons and scalar relativity (X2C).", "structures": "Shapes, conformers and spins were searched with the learned potential OrbMol-v2. The lowest few of each spin were then relaxed in PBE0-D3(BJ), which also gave the harmonic vibrations. That used x2c-TZVPPall on C and H, and the energies' basis on other atoms.", "energies": "Single points on those structures, each with a search for lower electronic states, in x2c-TZVPPall (quadruple zeta from K on) with added diffuse functions, and with no counterpoise correction. Open shells are unrestricted, and so is a singlet where that lowers it. Each species has the spin that is lowest in ωB97M-V, which is the main method. ωB97M(2) is a double hybrid.", "CCSD(T)": "On restricted Hartree–Fock orbitals, in x2c-TZVPPall, plus MP2's change on going to x2c-QZVPPall with added diffuse functions. Hf to Hg instead have cc-pwCVTZ-PP and cc-pwCVQZ-PP, with core potentials. The valence is correlated, with any shells just under it, and the rest is frozen. It isn't extrapolated to a complete basis.", "thermal_terms": "An ideal gas at 1 bar, of rigid rotors with PBE0-D3(BJ)'s unscaled harmonic vibrations. The entropy of modes under about 100 cm⁻¹ is damped by Grimme's formula. Only one conformer counts, so entropies and free energies of floppy molecules are rough. All the methods share these terms, and the spin–orbit shift.", "charges_and_bond_orders": "Intrinsic charges and spin populations come from the DFT code's own form of intrinsic atomic orbitals, and bond orders are Wiberg–Mayer indices in similar orbitals.", "spin_orbit_coupling": "Its shift is that of self-consistent two-component PBE0, in a triple-zeta basis with spin–orbit core potentials on heavy atoms. A light degenerate radical has its first-order lowering instead, and a free F, Cl or Br atom has its hydride's shift plus that lowering (an atom's from the DFT code's built-in PBE atom)."}, "check_against_measurements": "This reaction counts as unchecked, as the check had too few cases like it. On 25 measured binding enthalpies of neutral ligands (mostly CO on transition metals, and amines and ethers on group 13), ωB97M-V is off by a mean of 13 kJ/mol (12%), and misses the marks that were set beforehand.", "check_of_the_search": "Of 139 random reactions that were searched again, with 2.5 times the effort and other random starts, 0 of 263 species and 2 of 32 saddles came out over 4 kJ/mol lower. The largest fall in a barrier was 41 kJ/mol (13%). The reaction enthalpies moved by a mean of 0.1 kJ/mol (0.04%). That leaves out 1 whose repeat hadn't ended.", "products_less_reactants": {"enthalpy_at_298_K_kJ_per_mol": {"ωB97M-V": 71.0, "PBE0-D3(BJ)": 66.9, "r²SCAN-D4": 75.6, "ωB97M(2)": 68.4, "CCSD(T)": 66.8}, "agreement": "The 5 values agree on its sign. They span 9 kJ/mol, or 12% of ωB97M-V's.", "its_parts_kJ_per_mol": {"ωB97M-V electronic energy": 78.4, "spin–orbit shift": -0.1, "PBE0-D3(BJ) zero-point energy": -10.5, "heating to 298 K": 3.2}, "PBE0-D3(BJ)_entropy_at_298_K_J_per_mol_K": 124, "ωB97M-V_Gibbs_energy_at_1_bar_kJ_per_mol": {"298 K": 34, "500 K": 9, "700 K": -16}, "D3(BJ)_dispersion's_part_of_PBE0's_value_kJ_per_mol": 5.0}, "the_broken_bond_in_PBE0-D3(BJ)": {"ligand": "OH2", "distances_Å": {"Sn–O": 2.278}, "bond_order": 0.28, "relaxed_force_constant_N_per_m": 71, "ligand's_intrinsic_charge_e": 0.17, "ligand's_Bader_charge_e": 0.09, "electronic_energy_to_part_the_unrelaxed_fragments_kJ_per_mol": 100, "their_relaxation_afterwards_kJ_per_mol": {"the rest": -25, "the ligand": -1}}, "ceilings_on_the_rate": {"method": "A rough ceiling, as no path was searched: the equilibrium constant, times the rate at which the two products would rejoin if every collision of hard spheres 5 Å across did so, and at most kT/h. A barrier to rejoining, a change of spin or the need to line up makes the real rate lower, perhaps by powers of ten. It's the forward rate alone, in the high-pressure limit, so a small molecule at a reactor's pressure can be far slower, and a surface far faster. The rates aren't checked against measurements, and an error of 10 kJ/mol changes one 8-fold at 300 °C. The methods share their entropies, whose error can be tenfold too, and isn't in the spread.", "200 °C": {"log10_of_the_rate_per_s": {"ωB97M-V": 8.7, "PBE0-D3(BJ)": 9.1, "r²SCAN-D4": 8.1, "ωB97M(2)": 8.9, "CCSD(T)": 9.1}, "spread_across_methods_in_powers_of_ten": 1.0, "in_ωB97M-V": {"set_by": "the products' parting", "ΔH_kJ_per_mol": 69, "log10_of_the_prefactor_of_exp(−ΔH/RT)_per_s": 16.3}}, "300 °C": {"log10_of_the_rate_per_s": {"ωB97M-V": 10.0, "PBE0-D3(BJ)": 10.3, "r²SCAN-D4": 9.5, "ωB97M(2)": 10.2, "CCSD(T)": 10.3}, "spread_across_methods_in_powers_of_ten": 0.8, "in_ωB97M-V": {"set_by": "the products' parting", "ΔH_kJ_per_mol": 68, "log10_of_the_prefactor_of_exp(−ΔH/RT)_per_s": 16.2}}, "400 °C": {"log10_of_the_rate_per_s": {"ωB97M-V": 10.9, "PBE0-D3(BJ)": 11.2, "r²SCAN-D4": 10.5, "ωB97M(2)": 11.1, "CCSD(T)": 11.2}, "spread_across_methods_in_powers_of_ten": 0.7, "in_ωB97M-V": {"set_by": "the products' parting", "ΔH_kJ_per_mol": 67, "log10_of_the_prefactor_of_exp(−ΔH/RT)_per_s": 16.0}}}, "species": [{"species": "SnF4(OH2)", "name": "aquatetrafluorotin", "formula": "H2F4OSn", "spin": "singlet", "starts_relaxed": {"by the learned potential": 40, "by DFT, until clearly higher": 4}, "in_PBE0-D3(BJ)": {"bonds_to_the_centre": [{"ligand": "F", "count": 2, "distances_Å": {"Sn–F": 1.905}, "bond_order": 0.59, "relaxed_force_constant_N_per_m": 368, "ligand's_intrinsic_charge_e": -0.6}, {"ligand": "F", "count": 2, "distances_Å": {"Sn–F": 1.892}, "bond_order": 0.63, "relaxed_force_constant_N_per_m": 414, "ligand's_intrinsic_charge_e": -0.58}, {"ligand": "OH2", "count": 1, "distances_Å": {"Sn–O": 2.278}, "bond_order": 0.28, "relaxed_force_constant_N_per_m": 71, "ligand's_intrinsic_charge_e": 0.17}], "angles_degrees": {"F–Sn–F": [99, 102, 116, 119], "F–Sn–O": [77, 85, 173]}, "centre's_charge_e": {"intrinsic": 2.18, "Bader": 2.74}, "dipole_moment_D": 4.98, "highest_filled_level_eV": -11.28, "orbital_gap_eV": 8.66, "zero_point_energy_kJ_per_mol": 88.3, "entropy_at_298_K_J_per_mol_K": 389, "strongest_harmonic_infrared_bands_[cm⁻¹,km/mol]": [[228, 97], [530, 271], [670, 215], [1618, 98], [3891, 167]], "atoms_Å": "Sn 0.000 0.000 0.000; F 1.799 0.191 0.597; F 0.324 -0.659 -1.743; F -0.986 1.571 -0.438; F -0.989 -1.411 0.769; O -0.257 1.004 2.029; H -0.710 1.843 1.889; H 0.622 1.199 2.375"}}, {"species": "SnF4", "name": "tin tetrafluoride", "formula": "F4Sn", "spin": "singlet", "starts_relaxed": {"by the learned potential": 16, "by DFT, until clearly higher": 3}, "in_PBE0-D3(BJ)": {"bonds_to_the_centre": [{"ligand": "F", "count": 4, "distances_Å": {"Sn–F": 1.878}, "bond_order": 0.66, "relaxed_force_constant_N_per_m": 445, "ligand's_intrinsic_charge_e": -0.56}], "angles_degrees": {"F–Sn–F": [109, 110]}, "centre's_charge_e": {"intrinsic": 2.25, "Bader": 2.73}, "dipole_moment_D": 0.01, "highest_filled_level_eV": -12.44, "orbital_gap_eV": 8.8, "zero_point_energy_kJ_per_mol": 21.2, "entropy_at_298_K_J_per_mol_K": 325, "strongest_harmonic_infrared_bands_[cm⁻¹,km/mol]": [[183, 129], [686, 277]], "atoms_Å": "Sn 0.000 0.000 0.000; F -1.340 -0.125 -1.311; F -0.674 0.909 1.499; F 1.472 0.939 -0.695; F 0.541 -1.726 0.506"}}, {"species": "H2O", "name": "water", "formula": "H2O", "smiles": "O", "spin": "singlet"}], "run_times": ["search over shapes, conformers and spins, with the learned potential OrbMol-v2, 3 runs (3 to 8 atoms): 13 to 76 s each on 4 vCPUs (AMD EPYC).", "PBE0-D3(BJ) relaxations and vibrations, in the DFT code, 3 runs (3 to 8 atoms): 7 to 442 s each on 4 vCPUs (AMD EPYC).", "single points in four functionals, with PBE0's charges and bond orders, in the DFT code, 3 runs (3 to 8 atoms): 13 to 92 s each on 4 vCPUs (AMD EPYC).", "PBE0 single points without and with spin–orbit coupling, in the DFT code, 3 runs (3 to 8 atoms): 3 to 9 s each on 4 vCPUs (AMD EPYC).", "CCSD(T) in a triple-zeta basis, and MP2 in a quadruple-zeta one, in the DFT code (8 atoms): 45 s on 16 vCPUs (Intel Xeon).", "CCSD(T) in a triple-zeta basis, and MP2 in a quadruple-zeta one, in the DFT code (5 atoms): 23 s on 8 vCPUs (AMD EPYC).", "CCSD(T) in a triple-zeta basis, and MP2 in a quadruple-zeta one, in the DFT code (3 atoms): 3 s on 4 vCPUs (AMD EPYC).", "PBE0-D3(BJ) single points of the two unrelaxed fragments, in the DFT code (5 atoms): 9 s on 4 vCPUs (AMD EPYC)."]}